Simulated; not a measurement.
{"material": "amorphous Al₀.₅La₀.₅O₀.₉₁N₀.₃₉ on GaN", "family": "amorphous insulators on GaN and silicon carbide", "design": {"channel": "GaN", "host": "Al", "guest": "La", "share": 0.5, "nitrogen": 0.3}, "what": "one cell of amorphous Al₀.₅La₀.₅O₀.₉₁N₀.₃₉", "formula": "Al23La23N18O42", "method": "Quenched from the melt with the learned potential PET-MAD, which also gave the vibrations, and relaxed with its cell in r²SCAN (our DFT code). The gap with vibrations is from one snapshot, so its difference from the gap at rest is noisy. A gap is at Γ. It passes over one filled level for every 20 anions, and up to as many empty ones that are spread over fewer than ten atoms. The optical permittivity is from r²SCAN in VASP.", "check_against_measurements": {"summary": "Barriers for holes were compared with 18 photoemission values from three groups, mostly of simple oxides on GaN. A change of insulator within one group's values was 0.63 eV off, against 1.03 eV for predicting no change, but among the metal oxides alone it was hardly better than predicting no change. Barriers for electrons failed the same check (1.6 eV off, no better than no change), and oxynitrides, the interface's own dipole and the other properties are unchecked.", "properties": {"barrier for holes": {"bar": "missed, with an error in a change of 0.63 eV, where 0.5 was allowed and predicting no change gives 1.03", "least_change_taken_as_resolved": "0.65 eV"}}, "failed": {"barrier for electrons": "an error in a change of 1.63 eV, against a bar of 0.50 and 1.60 for predicting no change"}}, "known_limit": "Against 12 measured cases on GaN and SiC, ten of this method's conduction edges were within about 0.8 eV, as often high as low. MgO's was about 3 eV too low, and that of an oxide of Al and Ti 1.5 eV too high. So a change in the barrier for electrons between insulators was no better than predicting none.", "caveats": ["By our own rule, a cell is partly crystallised if its cations' strongest Bragg peak is over half a perfect crystal's. Glassy ones have 0.15 to 0.4 of it, and some lie between.", "The hybrid's gaps of these glasses can miss those of real films by about 2 eV either way. Silica's is 9.9 eV against a measured 8.9 (Afanas'ev and Stesmans, 2000), and MgO's barriers on GaN are 2.3 eV for holes and 0.1 for electrons, against a measured 1.2 and 2.8 (Supardan and colleagues, 2019)."], "quench_ps": 14.4, "partly_crystallised": false, "density_g_cm3": 5.002, "optical_permittivity_zz": 4.186, "gap_ev": {"r2scan": 3.032, "hse06": 3.883, "dielectric_dependent_pbe0": 4.526, "dielectric_dependent_pbe0_with_vibrations": 4.267}, "cations": {"Al": {"anions_around": 4.087, "median_bond_angstrom": 1.82}, "La": {"anions_around": 6.478, "median_bond_angstrom": 2.502}}, "largest_force_left_ev_angstrom": 0.026, "structure_from_learned_potential": {"lattice_angstrom": [[11.679, 0.0, 0.0], [0.0, 11.679, 0.0], [0.0, 0.0, 11.679]], "sites_fractional": [["O", 0.1277, 0.1408, 0.5991], ["O", 0.7857, 0.5605, 0.2365], ["O", 0.4511, 0.3186, 0.768], ["La", 0.0883, 0.4265, 0.507], ["N", 0.7293, 0.9988, 0.5072], ["O", 0.5255, 0.9029, 0.5865], ["La", 0.9004, 0.6921, 0.5462], ["La", 0.1807, 0.7895, 0.5219], ["Al", 0.599, 0.3398, 0.7893], ["O", 0.0147, 0.2993, 0.021], ["Al", 0.401, 0.7594, 0.2496], ["O", 0.0823, 0.9874, 0.2585], ["N", 0.1918, 0.46, 0.1908], ["La", 0.4442, 0.8165, 0.7507], ["La", 0.2412, 0.9887, 0.9206], ["O", 0.7694, 0.3773, 0.0676], ["Al", 0.4814, 0.882, 0.0288], ["La", 0.9667, 0.4586, 0.1351], ["O", 0.7166, 0.3578, 0.6964], ["O", 0.1647, 0.911, 0.7409], ["Al", 0.9379, 0.2509, 0.3825], ["Al", 0.2786, 0.7049, 0.0179], ["Al", 0.6758, 0.8931, 0.6086], ["La", 0.955, 0.9206, 0.7958], ["N", 0.2567, 0.7179, 0.1801], ["N", 0.4087, 0.7651, 0.4136], ["Al", 0.812, 0.4101, 0.5867], ["O", 0.9105, 0.1136, 0.7375], ["O", 0.8918, 0.5125, 0.6685], ["N", 0.09, 0.2737, 0.3562], ["Al", 0.2184, 0.3476, 0.2989], ["O", 0.6453, 0.2105, 0.8525], ["O", 0.2149, 0.1781, 0.9808], ["O", 0.8202, 0.1427, 0.0305], ["La", 0.0097, 0.1176, 0.1074], ["N", 0.0462, 0.9718, 0.9776], ["Al", 0.4465, 0.2796, 0.2116], ["N", 0.2828, 0.9698, 0.5237], ["O", 0.2174, 0.4123, 0.9308], ["Al", 0.0073, 0.2103, 0.6675], ["N", 0.9113, 0.2807, 0.5446], ["O", 0.5939, 0.4574, 0.8777], ["O", 0.3111, 0.0996, 0.7527], ["La", 0.8435, 0.3071, 0.9057], ["Al", 0.1305, 0.2881, 0.9182], ["Al", 0.6246, 0.0702, 0.4187], ["Al", 0.8176, 0.4791, 0.3601], ["N", 0.3648, 0.8139, 0.9438], ["O", 0.4856, 0.017, 0.9475], ["N", 0.4463, 0.8957, 0.1791], ["La", 0.7261, 0.2238, 0.1962], ["O", 0.9415, 0.5279, 0.4305], ["Al", 0.7555, 0.7621, 0.0013], ["La", 0.0803, 0.83, 0.1353], ["O", 0.6369, 0.8575, 0.013], ["O", 0.9466, 0.5355, 0.9417], ["La", 0.5904, 0.5108, 0.0965], ["La", 0.0746, 0.5116, 0.7876], ["N", 0.126, 0.7151, 0.9319], ["O", 0.5294, 0.6457, 0.7399], ["O", 0.0534, 0.7084, 0.6911], ["O", 0.0006, 0.8669, 0.5089], ["La", 0.3454, 0.2769, 0.6088], ["Al", 0.9575, 0.69, 0.9535], ["O", 0.5595, 0.3491, 0.2904], ["O", 0.3532, 0.5746, 0.0029], ["O", 0.6283, 0.2135, 0.4691], ["O", 0.7168, 0.7482, 0.5987], ["La", 0.6311, 0.6877, 0.3896], ["O", 0.5098, 0.1519, 0.1564], ["Al", 0.2906, 0.4486, 0.0655], ["La", 0.8763, 0.9504, 0.3755], ["N", 0.0488, 0.3094, 0.7826], ["La", 0.3624, 0.5657, 0.5084], ["O", 0.5169, 0.6506, 0.2323], ["O", 0.0252, 0.6413, 0.2329], ["O", 0.6645, 0.0394, 0.2745], ["La", 0.2003, 0.0915, 0.3733], ["La", 0.3942, 0.5225, 0.8132], ["O", 0.4787, 0.0293, 0.3876], ["N", 0.2922, 0.696, 0.6957], ["Al", 0.5154, 0.0191, 0.2341], ["N", 0.8867, 0.7492, 0.0916], ["La", 0.7158, 0.6075, 0.7877], ["O", 0.6801, 0.6351, 0.9823], ["O", 0.2562, 0.4451, 0.6592], ["O", 0.3176, 0.2332, 0.2766], ["O", 0.481, 0.4016, 0.5329], ["O", 0.1842, 0.6096, 0.4141], ["Al", 0.4226, 0.9111, 0.4739], ["Al", 0.2216, 0.0313, 0.6533], ["La", 0.421, 0.2099, 0.9486], ["Al", 0.8728, 0.6872, 0.2353], ["O", 0.8605, 0.3514, 0.295], ["Al", 0.1748, 0.6048, 0.259], ["N", 0.8463, 0.765, 0.864], ["La", 0.6864, 0.0266, 0.9256], ["O", 0.8876, 0.1367, 0.2948], ["N", 0.7113, 0.4666, 0.4707], ["O", 0.7076, 0.961, 0.7417], ["La", 0.7414, 0.1484, 0.6409], ["Al", 0.5939, 0.3614, 0.4414], ["O", 0.2715, 0.396, 0.4345], ["Al", 0.1715, 0.7527, 0.7794], ["N", 0.8123, 0.7608, 0.3573], ["N", 0.4216, 0.3624, 0.0822]]}, "structure_after_r2scan": {"lattice_angstrom": [[11.386, -0.06, -0.223], [-0.06, 12.362, 0.281], [-0.223, 0.281, 11.188]], "sites_fractional": [["O", 0.134, 0.1364, 0.5829], ["O", 0.7544, 0.581, 0.2611], ["O", 0.4246, 0.3161, 0.7983], ["La", 0.0919, 0.4583, 0.5144], ["N", 0.7274, 0.9829, 0.4931], ["O", 0.5166, 0.9127, 0.6063], ["La", 0.896, 0.7057, 0.547], ["La", 0.1873, 0.7989, 0.506], ["Al", 0.5807, 0.3082, 0.7456], ["O", 0.0104, 0.3002, 0.0039], ["Al", 0.3898, 0.76, 0.2599], ["O", 0.0824, 0.9915, 0.2514], ["N", 0.2085, 0.4783, 0.2045], ["La", 0.4645, 0.7849, 0.7624], ["La", 0.2327, 0.984, 0.9225], ["O", 0.7343, 0.3896, 0.0807], ["Al", 0.4902, 0.8683, 0.0344], ["La", 0.9975, 0.44, 0.1511], ["O", 0.7411, 0.3048, 0.7102], ["O", 0.1571, 0.9086, 0.7356], ["Al", 0.9463, 0.2725, 0.3887], ["Al", 0.2681, 0.7126, 0.0153], ["Al", 0.6714, 0.8942, 0.6099], ["La", 0.9436, 0.9111, 0.7774], ["N", 0.2446, 0.733, 0.1798], ["N", 0.3927, 0.7843, 0.4236], ["Al", 0.8229, 0.3845, 0.6051], ["O", 0.9341, 0.1041, 0.7287], ["O", 0.8933, 0.4822, 0.6966], ["N", 0.0949, 0.3172, 0.3617], ["Al", 0.2373, 0.3709, 0.3221], ["O", 0.606, 0.1826, 0.8371], ["O", 0.2077, 0.1709, 0.9889], ["O", 0.8046, 0.1647, 0.0299], ["La", 0.0028, 0.1193, 0.0886], ["N", 0.0259, 0.9674, 0.9763], ["Al", 0.4486, 0.2924, 0.2218], ["N", 0.2762, 0.9814, 0.5077], ["O", 0.2133, 0.41, 0.9487], ["Al", 0.024, 0.2078, 0.6621], ["N", 0.9221, 0.2805, 0.5495], ["O", 0.6167, 0.4275, 0.8272], ["O", 0.3037, 0.0876, 0.7619], ["La", 0.8111, 0.341, 0.9125], ["Al", 0.1383, 0.2866, 0.9156], ["Al", 0.6317, 0.0617, 0.3952], ["Al", 0.7996, 0.4852, 0.3776], ["N", 0.361, 0.8232, 0.9468], ["O", 0.4968, 0.0184, 0.0251], ["N", 0.4935, 0.8651, 0.1967], ["La", 0.7237, 0.2362, 0.2103], ["O", 0.9266, 0.5455, 0.4435], ["Al", 0.7351, 0.7411, 0.9578], ["La", 0.0494, 0.8321, 0.1315], ["O", 0.6289, 0.8476, 0.9663], ["O", 0.9513, 0.5272, 0.9556], ["La", 0.5846, 0.5234, 0.1257], ["La", 0.0835, 0.509, 0.7984], ["N", 0.1162, 0.718, 0.9244], ["O", 0.5106, 0.609, 0.6886], ["O", 0.0652, 0.6829, 0.6739], ["O", 0.9823, 0.8769, 0.5464], ["La", 0.3038, 0.2872, 0.6384], ["Al", 0.9475, 0.6734, 0.9429], ["O", 0.5552, 0.3603, 0.3089], ["O", 0.3435, 0.5869, 0.006], ["O", 0.6601, 0.1979, 0.4314], ["O", 0.6963, 0.7564, 0.5789], ["La", 0.6355, 0.7691, 0.3447], ["O", 0.5051, 0.1685, 0.1753], ["Al", 0.296, 0.4601, 0.0738], ["La", 0.8969, 0.9646, 0.3786], ["N", 0.1062, 0.3049, 0.7537], ["La", 0.3859, 0.5908, 0.5171], ["O", 0.496, 0.6452, 0.2669], ["O", 0.0181, 0.6229, 0.219], ["O", 0.6755, 0.0365, 0.2457], ["La", 0.1926, 0.1133, 0.3709], ["La", 0.4172, 0.5011, 0.8347], ["O", 0.4848, 0.0188, 0.3681], ["N", 0.2967, 0.7289, 0.68], ["Al", 0.5205, 0.0167, 0.1999], ["N", 0.8626, 0.7295, 0.0684], ["La", 0.7088, 0.5876, 0.7437], ["O", 0.6316, 0.6306, 0.9431], ["O", 0.2705, 0.4801, 0.679], ["O", 0.3191, 0.2549, 0.2925], ["O", 0.522, 0.3006, 0.5926], ["O", 0.1852, 0.6193, 0.4175], ["Al", 0.4194, 0.9233, 0.4758], ["Al", 0.2219, 0.025, 0.6471], ["La", 0.422, 0.2062, 0.9676], ["Al", 0.8695, 0.677, 0.2257], ["O", 0.8557, 0.3716, 0.3049], ["Al", 0.1739, 0.6148, 0.2578], ["N", 0.8373, 0.7306, 0.8259], ["La", 0.6889, 0.0342, 0.9342], ["O", 0.912, 0.1591, 0.3011], ["N", 0.7085, 0.4406, 0.4993], ["O", 0.7288, 0.9568, 0.7435], ["La", 0.7544, 0.1338, 0.6315], ["Al", 0.6029, 0.3324, 0.4615], ["O", 0.2983, 0.4157, 0.4584], ["Al", 0.1691, 0.7554, 0.7689], ["N", 0.8537, 0.7856, 0.3305], ["N", 0.4303, 0.3772, 0.0826]]}, "run_times": ["r²SCAN and HSE06 on the channel's crystal in our DFT code (4 atoms): 11 s on 16 vCPUs (Intel Xeon).", "melt, quench and vibrations of the glass with PET-MAD, 6 runs (106 atoms): 1,598 to 2,016 s each on 4 vCPUs (AMD EPYC).", "r²SCAN relaxation of the glass in our DFT code, 6 runs (106 atoms): 234 to 486 s each on 16 vCPUs (AMD EPYC).", "levels of the glass in our DFT code, once with HSE06 and twice with dielectric-dependent PBE0, 6 runs (106 atoms): 245 to 659 s each on 16 vCPUs (AMD EPYC, Intel Xeon).", "melt and quench of the insulator on the channel with PET-MAD, 10 runs (291 atoms): 1,149 to 1,602 s each on 16 vCPUs (AMD EPYC).", "r²SCAN relaxation of the stack in our DFT code, 10 runs (381 atoms): 429 to 1,952 s each on 16 vCPUs (AMD EPYC, Intel Xeon)."]}